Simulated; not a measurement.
{"formula": "InAlAs2", "space_group": "R3m", "property": "electric field gradients and quadrupole couplings", "method": {"name": "r²SCAN+rVV10", "program": "dft", "known_error": "In our tests on 74 crystals, 83 quadrupole couplings of various elements lay typically 10% from the measured ones, and within 25% four times in five, though small ones can be far off."}, "notes": ["The gradients are for atoms at rest. Vzz is the tensor's principal value of largest size. A coupling is the size of eQVzz/h, for the isotope's tabulated quadrupole moment Q (Stone, IAEA, INDC(NDS)-0833, 2021). A site's number counts its element's sites in the structure's order.", "Spin–orbit coupling is left out, which can move the gradients at and beside In. In our tests it moved some heavy elements' by next to nothing, and Bi's in Bi₂Se₃ by over half."], "caution": "The crystal's structure or ground state is in some doubt; see the notes after the results.", "values": {"sites": {"In": {"Vzz_1e21_V_per_m2": 0.66, "asymmetry": 0.0, "isotope": "115In", "quadrupole_coupling_size_MHz": 12.3, "highest_NQR_line_MHz": 2.05}, "Al": {"Vzz_1e21_V_per_m2": -0.27, "asymmetry": 0.0, "isotope": "27Al", "quadrupole_coupling_size_MHz": 0.951, "highest_NQR_line_MHz": 0.285}, "As1": {"Vzz_1e21_V_per_m2": 2.59, "asymmetry": 0.0, "Vzz_axis": "along c (towards a neighbouring In)", "isotope": "75As", "quadrupole_coupling_size_MHz": 19.4, "highest_NQR_line_MHz": 9.72}, "As2": {"Vzz_1e21_V_per_m2": -1.46, "asymmetry": 0.0, "Vzz_axis": "along c (towards a neighbouring Al)", "isotope": "75As", "quadrupole_coupling_size_MHz": 10.9, "highest_NQR_line_MHz": 5.47}}}, "structure": {"cell": {"a": 4.149, "c": 20.368}, "sites": [["In", "3a", 0, 0, 0], ["Al", "3a", 0, 0, 0.4989], ["As", "3a", 0, 0, 0.1293], ["As", "3a", 0, 0, 0.6186]], "relaxed_in": "r²SCAN+rVV10", "starting_structure": "a guess, made by putting other elements into another crystal's structure, and relaxing or resizing it with learned potentials"}, "ground_state": {"method": "r²SCAN+rVV10", "program": "dft", "energy_above_hull_meV_per_atom": 25, "magnetic_order": "none"}, "notes_on_the_results": {"notes": ["By Löwdin's projections, As1's p orbital along the axis of Vzz holds 1.27 electrons, and the two across it 1.29 each on average; As2's p orbital along the axis of Vzz holds 1.28 electrons, and the two across it 1.27 each on average. These counts move charge from anions to cations, so they compare only between sites with like neighbours, and to about 0.03 electron. In our tests an imbalance of under 0.2 electron followed the gradient poorly.", "The remaining notes are on the crystal's structure and ground state.", "The crystal lies 25 meV per atom above another structure of this formula, one from Alexandria in space group I-42d.", "At its size, the gap in r²SCAN+rVV10 is typically 20 to 40% too narrow, by our tests, and can be under half the real one."]}, "run_times": {"this_property": ["r²SCAN+rVV10 single point with electric field gradients (4 atoms, 392 k-points): 6 s on 4 vCPUs (AMD EPYC).", "r²SCAN+rVV10 single point (4 atoms, 392 k-points): 7 s on 4 vCPUs (AMD EPYC).", "Together these used 52 vCPU-seconds."]}}